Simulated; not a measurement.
{"formula": "Sr2GaPaO6", "space_group": "P2_1/c", "property": "relaxed structure and formation energy", "method": {"name": "r²SCAN", "program": "dft", "known_error": "On compounds of Pa to Cm in our tests, with or without rVV10, it missed over 50 measured formation enthalpies by 0.07 to 0.08 eV per atom and 147 volumes by 2.2% on average. Its competing phases and elements may have used any of our builds. Put on one zero, their energies agreed within 0.13 meV per atom in nine of ten, but about one magnetic run in fifty ended in another state."}, "notes": ["A learned potential took the relaxation's first steps, and DFT finished it. No distortion of lower symmetry was looked for, except any that an order of spins or orbitals brings, so the crystal may be unstable against one.", "The values with spin–orbit coupling rest on a further run, with no atom moved. All the others leave it out. With Pa to Cm we haven't tested the coupling's effect on the formation energy against measurement, and it can differ much between functionals and between programs.", "The hull is built from a list of measured and predicted phases of these elements, in the same method. Most of those were relaxed by a learned potential and then loosely by DFT, which in a few left the potential's cell as it was.", "In our tests the cohesive energies of Th to Cm missed by up to 1 eV per atom.", "A label such as O1 counts that element's sites, in the structure's order.", "Our list of phases has no other structure of this formula, so none was compared.", "Few compounds of Pa have been made, so a missing competing phase is likelier than usual.", "Protactinium has no stable isotope, so this crystal is radioactive.", "Where empty 5f levels set the gap, that in r²SCAN can be far narrower than a hybrid functional's, and we haven't tested it against measurement.", "With spin–orbit coupling a gap in r²SCAN is usually too narrow, so it needn't be nearer the real one than the gap without."], "values": {"formation_energy_eV_per_atom": -3.18, "energy_above_hull_meV_per_atom": 35, "cohesive_energy_eV_per_atom": 6.17, "band_gap_eV": 3.62, "gap_is_direct": true, "least_direct_gap_eV": 3.62, "density_g_per_cm3": 6.9, "volume_Å3_per_atom": 13.76, "magnetic_order": "none", "formation_energy_with_spin_orbit_eV_per_atom": -3.192, "band_gap_with_spin_orbit_eV": 3.35, "least_direct_gap_with_spin_orbit_eV": 3.38, "dimensions_of_bonding": 3, "is_polar": false, "nearest_neighbours_Å": {"Ga–O": 2.01, "Pa–O": 2.16, "Sr–O": 2.55}, "neighbours": {"Sr": "10 O at 2.55 to 3.26 Å [2 more O at 3.38 to 3.41 Å]", "Ga": "6 O at 2.01 Å [GaO₆ octahedron]", "Pa": "6 O (2 at 2.16 and 4 at 2.17 Å) [PaO₆ octahedron]", "O1": "1 Ga at 2.01 Å, 1 Pa at 2.17 Å and 3 Sr (1 at 2.57, 1 at 2.80 and 1 at 2.88 Å)", "O2": "1 Ga at 2.01 Å, 1 Pa at 2.17 Å and 3 Sr (1 at 2.57, 1 at 2.78 and 1 at 2.93 Å)", "O3": "1 Ga at 2.01 Å, 1 Pa at 2.16 Å and 4 Sr (2 at 2.55 to 2.70 and 2 at 3.18 to 3.26 Å)"}, "shortest_distances_of_other_pairs_Å": {"Sr–Ga": 3.41, "Sr–Pa": 3.43}, "lowest_mixture_of_other_formulas": [{"formula": "Sr3Ga4O9", "space_group": "P-1", "share_of_atoms": 0.4, "formation_energy_eV_per_atom": -2.548, "structure_is_from": "the Materials Project"}, {"formula": "Sr4Pa2O9", "space_group": "P2_1/c", "share_of_atoms": 0.375, "formation_energy_eV_per_atom": -3.536, "structure_is_by_analogy": true}, {"formula": "SrPa2O6", "space_group": "C2/m", "share_of_atoms": 0.225, "formation_energy_eV_per_atom": -3.865, "structure_is_from": "our own calculations"}], "energy_above_that_mixture_meV_per_atom": 35}, "structure": {"cell": {"a": 5.791, "b": 5.804, "c": 9.999, "beta": 125.03}, "sites": [["Sr", "4e", 0.2414, 0.0278, 0.7484], ["Ga", "2a", 0, 0, 0], ["Pa", "2d", 0.5, 0, 0.5], ["O", "4e", 0.1713, 0.227, 0.4639], ["O", "4e", 0.2346, 0.7094, 0.4634], ["O", "4e", 0.3091, 0.0141, 0.2401]], "relaxed_in": "r²SCAN", "before_relaxation": {"source": "a calculated one from the Alexandria database", "space_group": "P2_1/c", "cell": {"a": 5.839, "b": 5.864, "c": 10.092, "beta": 125}, "sites": [["Sr", "4e", 0.241, 0.0294, 0.7485], ["Ga", "2a", 0, 0, 0], ["Pa", "2d", 0.5, 0, 0.5], ["O", "4e", 0.1708, 0.225, 0.4628], ["O", "4e", 0.2362, 0.7098, 0.4624], ["O", "4e", 0.3125, 0.016, 0.2416]]}}, "notes_on_the_results": {"notes": ["Through its 10 O, Sr shares faces with 2 Sr, 2 Ga and 2 Pa, edges with 4 Sr, 2 Ga and 2 Pa, and corners with 8 Sr. Through its 6 O, Ga shares faces with 4 Sr, edges with 4 Sr, and corners with 6 Pa. Through its 6 O, Pa shares faces with 4 Sr, edges with 4 Sr, and corners with 6 Ga.", "The formation energy is relative to fcc Sr (ferromagnetic in r²SCAN, unlike the real metal; the moments lower that metal by about 8 meV per Sr atom), α-Ga, tetragonal Pa and O₂ molecules.", "No moments survive from a start with parallel spins.", "The band gap is direct, at the zone-boundary point k = (0.5, 0, 0). Here k is in the reciprocal axes of the conventional cell."]}, "run_times": {"relaxation_and_ground_state": ["The learned potential PET-MAD, first guess at the structure, which DFT may not use (20 atoms): 12 s on 4 vCPUs (AMD EPYC).", "r²SCAN single point, 2 runs (20 atoms): 16 s (24 k-points) and 38 s (36 k-points, spin-polarised) on 4 vCPUs (Intel Xeon).", "r²SCAN single point (20 atoms, 150 k-points): 9 s on 16 vCPUs (Intel Xeon).", "r²SCAN relaxation (20 atoms, 36 k-points, 7 steps): 14 s on 16 vCPUs (Intel Xeon).", "r²SCAN single point with band energies, 2 runs (20 atoms, 36 k-points): 14 s (bands at 32 k-points) and 16 s (bands at 97 k-points) on 16 vCPUs.", "r²SCAN single point with band energies (20 atoms, 36 k-points, bands at 15 k-points): 23 s on 4 vCPUs (Intel Xeon).", "r²SCAN+SOC single point with band energies, 2 runs (20 atoms, 24 k-points): 15 s (bands at 12 k-points) and 18 s (with a search for the band edges over many further k-points) on 16 vCPUs (Intel Xeon).", "Together these used 29 vCPU-minutes."]}}